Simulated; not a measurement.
{"formula": "SiC", "space_group": "P6_3mc", "property": "a dopant's or impurity's charge states, levels and formation energy", "of": {"defect": "O on C's site", "site": ["C", "2b", "1/3", "2/3", 0.4381]}, "series": ["Guests on C's site in SiC (P6_3mc)", "O on C's site in different crystals"], "results": {"r²SCAN": {"method": {"name": "r²SCAN supercell at one k-point, searched from several starting structures in PBEsol, corrected for its size, and set against HSE06's band edges, with the energies of the states that are stable or nearly so from a larger supercell of 184 atoms", "program": "VASP 6.6.1 for the supercells and the alignment of the band edges, and our DFT code for the host's permittivities, gap in HSE06 and competing phases, with our own scripts for the search, the relaxations and the size correction", "known_error": "As it's run here, against 16 measured levels of s and p elements on a site (12 in Si or Ge), this method was 0.09 eV off on average, or 7% of the gap (34% at worst), where guessing mid-gap is 31% off. That passed our mark. It gave no value for 2 more. The tests of the method as it's run here weren't blind: the calculation, and our rules for which values count, were refined after results on those cases had been seen, though nothing was fitted to them. Formation energies were checked only for 8 interstitial 3d metals in Si, and were 0.43 eV (16%) from measured ones on average, and mostly too low.", "formation_energies": "They are VASP's, all raised by 0.02 eV, which is our DFT code's difference from it on single points at a charge of +2, each with its own elements. That is because VASP's PAW files here are lighter."}, "values": {"host_band_gap_in_HSE06_eV": 3.14, "stable_charges": [2, 1, 0], "further_charges_may_be_stable": true, "transition_levels": [{"charges": "+2/+1", "above_valence_band_eV": 2.16, "below_conduction_band_eV": 0.98}, {"charges": "+1/0", "above_valence_band_eV": 2.64, "below_conduction_band_eV": 0.5}], "formation_energy_with_fermi_level_at_valence_band_top_eV": {"+2": -0.53, "+1": 1.63, "0": 4.27}, "formation_energy_with_fermi_level_in_mid_gap_eV": 2.61, "growth_for_these_energies": {"favours_the_defect": "most", "chemical_potentials_from_elements_at_0_K_eV": {"O": -4.53, "C": -0.59}, "in_equilibrium_with": ["elemental Si", "solid SiO₂ from the Materials Project"]}, "unpaired_electrons": {"+2": 0, "+1": 1, "0": 0}, "capture_of_a_carrier": {"charge_before": 1, "captures": "hole", "zero_phonon_line_eV": 2.16, "relaxation_energy_eV": 0.52, "mean_phonon_energy_meV": 67, "huang_rhys_factor": 7.8, "classical_barrier_to_nonradiative_capture_eV": 1.31, "emission_peak_if_radiative_eV": 1.64, "emission_width_at_300_K_eV": 0.47}}, "bader_charges": {"method": "Bader's partition of r²SCAN's density in our DFT code, on VASP's structures and spins, in units of e. They are usually much smaller than formal charges.", "by_the_cell's_charge": {"+2": {"guest": -1.69, "atom_that_it_replaces": -2.89, "nearest_neighbours": [{"element": "Si", "count": 4, "mean_charge": 2.9, "in_the_perfect_crystal": 2.89}]}, "+1": {"guest": -1.72, "atom_that_it_replaces": -2.89, "nearest_neighbours": [{"element": "Si", "count": 3, "mean_charge": 2.95, "in_the_perfect_crystal": 2.89}]}, "0": {"guest": -1.77, "atom_that_it_replaces": -2.89, "nearest_neighbours": [{"element": "Si", "count": 3, "mean_charge": 2.91, "in_the_perfect_crystal": 2.89}]}}}, "second_code": {"method": "Our DFT code repeated the stable states in r²SCAN as single points on VASP's structures and spins, with its own PAW files and its own energies of the elements. It then searched each for a lower electronic state, with the spin free and the atoms held. The structures, the band edges, any change in a larger supercell and any hydrogen-like estimate are taken from the first calculation, so those aren't checked.", "levels_above_valence_band": {"(+2/+1)": {"VASP_eV": 2.16, "dft_eV": 2.18, "difference_as_percent_of_the_gap": 0.8}, "(+1/0)": {"VASP_eV": 2.64, "dft_eV": 2.65, "difference_as_percent_of_the_gap": 0.4}}, "formation_energy_from_the_elements_in_mid_gap": {"VASP_eV": -1.35, "dft_eV": -1.33, "difference_as_percent": 1.4}, "search_by_charge": {"+2": "It found no state more than 0.05 eV lower.", "+1": "It found no state more than 0.05 eV lower.", "0": "It found no state more than 0.05 eV lower."}}, "g0w0": {"method": "Our DFT code ran G₀W₀ from r²SCAN, without spin–orbit coupling, on the host's own cell, with a k-mesh of 6×6×2, and on the defect's closed shells, with the supercell's 96 sites and one k-point. A closed shell's quasiparticle gives the level with the atoms held, and our own code corrects that for the cell's size, taking its charge as a point. VASP's energy of the relaxation that follows is added where an electron leaves, and subtracted where one arrives. A level that takes several electrons at once is the mean of its steps. These levels weren't converged in the cell's size or checked against measurements, and a d or f level can depend strongly on the functional from which G₀W₀ starts.", "host's_gap_eV": 3.47, "levels": {"(+2/+1)": {"r²SCAN's_level_as_percent_of_HSE06's_gap": 69, "G₀W₀'s_level_above_its_valence_band_eV": 2.27, "as_percent_of_its_gap": 65, "steps": [{"from_charge": 2, "to_charge": 1, "G₀W₀'s_level_with_the_atoms_held_eV": 2.6, "r²SCAN's_relaxation_energy_eV": 0.37, "change_in_a_larger_supercell_eV": 0.04}]}, "(+1/0)": {"r²SCAN's_level_as_percent_of_HSE06's_gap": 84, "G₀W₀'s_level_above_its_valence_band_eV": 2.68, "as_percent_of_its_gap": 77, "steps": [{"from_charge": 0, "to_charge": 1, "G₀W₀'s_level_with_the_atoms_held_eV": 2.24, "r²SCAN's_relaxation_energy_eV": 0.44, "change_in_a_larger_supercell_eV": 0.01}]}}}}, "HSE06": {"method": {"name": "HSE06 supercell at one k-point, with the atoms relaxed from where r²SCAN left them after a search in PBEsol, and corrected for its size, with r²SCAN's changes of energy in a larger supercell of 184 atoms", "program": "Our DFT code, after the semilocal runs in VASP 6.6.1, with our own scripts for the search, the relaxations and the size correction", "known_error": "As it's run here, against 18 measured levels of s and p elements on a site (13 in Si or Ge), this method was 0.08 eV off on average, or 9% of the gap (36% at worst), and mostly too high, where guessing mid-gap is 32% off. That passed our mark. The tests of the method as it's run here weren't blind: the calculation, and our rules for which values count, were refined after results on those cases had been seen, though nothing was fitted to them."}, "values": {"host_band_gap_eV": 3.14, "stable_charges": [2, 1, 0], "further_charges_may_be_stable": true, "transition_levels": [{"charges": "+2/+1", "above_valence_band_eV": 2.13, "below_conduction_band_eV": 1.01}, {"charges": "+1/0", "above_valence_band_eV": 2.5, "below_conduction_band_eV": 0.64}], "capture_of_a_carrier": {"charge_before": 1, "captures": "hole", "zero_phonon_line_eV": 2.13, "relaxation_energy_eV": 0.53, "mean_phonon_energy_meV": 69, "huang_rhys_factor": 7.6, "classical_barrier_to_nonradiative_capture_eV": 1.2, "emission_peak_if_radiative_eV": 1.6, "emission_width_at_300_K_eV": 0.48}}}, "DD-RSH-CAM": {"method": {"name": "DD-RSH-CAM supercell at one k-point, with the atoms relaxed from where r²SCAN left them after a search in PBEsol, and corrected for its size, with r²SCAN's changes of energy in a larger supercell of 184 atoms", "program": "Our DFT code, after the semilocal runs in VASP 6.6.1, with our own scripts for the search, the relaxations and the size correction", "known_error": "As it's run here, against 16 measured levels of s and p elements on a site (13 in Si or Ge), this method was 0.10 eV off on average, or 10% of the gap (42% at worst), and mostly too high, where guessing mid-gap is 31% off. That passed our mark. It gave no value for 2 more. The tests of the method as it's run here weren't blind: the calculation, and our rules for which values count, were refined after results on those cases had been seen, though nothing was fitted to them."}, "values": {"host_band_gap_eV": 3.34, "stable_charges": [2, 1, 0], "further_charges_may_be_stable": true, "transition_levels": [{"charges": "+2/+1", "above_valence_band_eV": 2.18, "below_conduction_band_eV": 1.16}, {"charges": "+1/0", "above_valence_band_eV": 2.59, "below_conduction_band_eV": 0.75}]}}}, "formation_energy_from_the_elements_in_mid_gap": {"about": "The guest comes from its element at 0 K, and any atom that it replaces returns to its own, so no compound limits their chemical potentials. The Fermi level is in the middle of HSE06's gap, and each method has its own lowest charge there. The elements have r²SCAN's structures and magnetic orders in each method, but for weak moments and moves worth under 0.05 eV, and any change that r²SCAN found in a larger supercell is added in each. Unless it's noted otherwise, the r²SCAN and rev-vdW-DF2 values are VASP's, shifted by our DFT code's difference from it on single points in r²SCAN. The HSE06 value comes from the same code and supercells as its levels, with no dispersion forces. The rev-vdW-DF2 value comes from single points in VASP on r²SCAN's structures and spins, at each charge within 0.5 eV of the lowest in r²SCAN. HSE06's and rev-vdW-DF2's formation energies haven't been checked against measurements.", "r²SCAN": {"program": "VASP, shifted towards our DFT code", "charge": 2, "energy_eV": -1.33}, "HSE06": {"program": "our DFT code", "charge": 2, "energy_eV": -1.04, "by_charge_with_fermi_level_at_valence_band_top_eV": {"+2": -4.17, "+1": -2.05, "0": 0.45}}, "rev-vdW-DF2": {"program": "VASP, shifted towards our DFT code", "charge": 2, "energy_eV": -1.38}, "agreement": {"on_the_sign": "they agree", "spread_eV": 0.34, "spread_as_percent_of_the_mean_size": 27}}, "explaining_quantities": {"about": "These are for the first supercell, and the charges that came out stable, except those whose energy is only an estimate. Each functional relaxes from the last one's structure, and stops once it's predicted to gain under 8 meV more (16 in r²SCAN, after its first step), so distances may be a few hundredths of an Å off its own minimum, or still the last one's. One k-point can split bonds that should be equal, by as much as 6% for a soft centre in a narrow gap, and so a splitting of that size doesn't show a real distortion. A guest's move off its site may be false too. Orbitals are Kohn–Sham ones at the supercell's one k-point, which misses the band edges, and count from that functional's own valence-band top with no correction for the cell's charge, so they aren't transition levels. The nearest atoms needn't all be bonded.", "host_band_edges_on_r²SCAN's_structure_with_the_mean_potentials_aligned": {"r²SCAN": {"valence_band_top_eV": 0.0, "conduction_band_bottom_eV": 2.61}, "HSE06": {"valence_band_top_eV": -0.48, "conduction_band_bottom_eV": 2.66}}, "host_static_permittivity_in_r²SCAN_principal_values": [9.8, 9.8, 10.4], "r²SCAN": {"moments_and_shares": "within VASP's atomic spheres", "nearest_atoms_of_the_replaced_atom_Å": {"Si": [1.88, 1.88, 1.88, 1.89]}, "by_charge": {"+2": {"no_atom_moved_in_this_functional": true, "nearest_atoms_Å": {"Si": [1.99, 2.0, 2.0, 2.02]}, "guest_off_its_site_Å": 0.02, "largest_move_of_a_host_atom_Å": 0.12, "the_cell's_moment_μB": 0, "highest_filled_orbital": {"eV": -0.27, "percent_on_the_guest": 0}, "lowest_empty_orbital": {"eV": 2.37, "percent_on_the_guest": 10}}, "+1": {"nearest_atoms_Å": {"Si": [1.85, 1.86, 1.86, 2.62]}, "guest_off_its_site_Å": 0.4, "largest_move_of_a_host_atom_Å": 0.34, "the_cell's_moment_μB": 1, "moment_on_the_guest_μB": 0.05, "highest_filled_orbital": {"eV": 1.77, "percent_on_the_guest": 11}, "lowest_empty_orbital": {"eV": 2.55, "percent_on_the_guest": 8}}, "0": {"nearest_atoms_Å": {"Si": [1.77, 1.82, 1.85], "C": [2.63]}, "guest_off_its_site_Å": 0.66, "largest_move_of_a_host_atom_Å": 0.17, "the_cell's_moment_μB": 0, "highest_filled_orbital": {"eV": 1.93, "percent_on_the_guest": 16}, "lowest_empty_orbital": {"eV": 3.03, "percent_on_the_guest": 2}}}}, "HSE06": {"moments_and_shares": "Hirshfeld's and Voronoi's, in our DFT code", "nearest_atoms_of_the_replaced_atom_Å": {"Si": [1.88, 1.88, 1.88, 1.89]}, "by_charge": {"+2": {"no_atom_moved_in_this_functional": true, "nearest_atoms_Å": {"Si": [1.99, 2.0, 2.0, 2.02]}, "guest_off_its_site_Å": 0.02, "largest_move_of_a_host_atom_Å": 0.12, "the_cell's_moment_μB": 0, "highest_filled_orbital": {"eV": -0.28, "percent_on_the_guest": 0}, "lowest_empty_orbital": {"eV": 2.94, "percent_on_the_guest": 7}}, "+1": {"nearest_atoms_Å": {"Si": [1.84, 1.85, 1.86, 2.59]}, "guest_off_its_site_Å": 0.39, "largest_move_of_a_host_atom_Å": 0.32, "the_cell's_moment_μB": 1, "moment_on_the_guest_μB": 0.07, "highest_filled_orbital": {"eV": 2.01, "percent_on_the_guest": 9}, "lowest_empty_orbital": {"eV": 3.08, "percent_on_the_guest": 6}}, "0": {"nearest_atoms_Å": {"Si": [1.75, 1.8, 1.84], "C": [2.59]}, "guest_off_its_site_Å": 0.73, "largest_move_of_a_host_atom_Å": 0.13, "the_cell's_moment_μB": 0, "highest_filled_orbital": {"eV": 1.83, "percent_on_the_guest": 11}, "lowest_empty_orbital": {"eV": 3.57, "percent_on_the_guest": 1}}}}, "DD-RSH-CAM": {"moments_and_shares": "Hirshfeld's and Voronoi's, in our DFT code", "nearest_atoms_of_the_replaced_atom_Å": {"Si": [1.88, 1.88, 1.88, 1.89]}, "by_charge": {"+2": {"nearest_atoms_Å": {"Si": [1.98, 1.99, 1.99, 2.01]}, "guest_off_its_site_Å": 0.01, "largest_move_of_a_host_atom_Å": 0.11, "the_cell's_moment_μB": 0, "highest_filled_orbital": {"eV": -0.28, "percent_on_the_guest": 0}, "lowest_empty_orbital": {"eV": 3.17, "percent_on_the_guest": 7}}, "+1": {"nearest_atoms_Å": {"Si": [1.83, 1.84, 1.85, 2.59]}, "guest_off_its_site_Å": 0.38, "largest_move_of_a_host_atom_Å": 0.32, "the_cell's_moment_μB": 1, "moment_on_the_guest_μB": 0.07, "highest_filled_orbital": {"eV": 1.99, "percent_on_the_guest": 8}, "lowest_empty_orbital": {"eV": 3.3, "percent_on_the_guest": 6}}, "0": {"nearest_atoms_Å": {"Si": [1.75, 1.79, 1.83], "C": [2.6]}, "guest_off_its_site_Å": 0.7, "largest_move_of_a_host_atom_Å": 0.14, "the_cell's_moment_μB": 0, "highest_filled_orbital": {"eV": 1.88, "percent_on_the_guest": 10}, "lowest_empty_orbital": {"eV": 3.79, "percent_on_the_guest": 1}}}}}, "structure": {"host": {"relaxed_in": "r²SCAN", "relaxed_by": "our DFT code", "cell": {"a": 3.078, "c": 10.077}, "sites": [["Si", "2a", 0, 0, 0], ["Si", "2b", "1/3", "2/3", 0.2501], ["C", "2a", 0, 0, 0.1874], ["C", "2b", "1/3", "2/3", 0.4381]], "starting_structure": "a calculated one from the Alexandria database"}, "defect_in_r²SCAN": {"supercell_vectors_Å": [[0.0, 0.0, 10.077], [9.233, 5.331, 0.0], [0.0, 10.662, 0.0]], "the_16_nearest_atoms_from_the_guest_by_charge_Å": {"+2": [["Si", 1.63, 0.93, 0.67], ["Si", 0.0, -0.01, -2.0], ["Si", -1.64, 0.93, 0.67], ["Si", 0.0, -1.9, 0.67], ["C", 1.52, 2.65, 0.01], ["C", 3.06, -0.02, 0.01], ["C", 1.53, 0.88, -2.49], ["C", -1.53, 2.65, 0.0], ["C", -1.54, 0.88, -2.49], ["C", 1.52, 0.87, 2.51], ["C", -0.01, -1.78, -2.49], ["C", -1.53, 0.87, 2.51], ["C", -3.07, -0.02, 0.0], ["C", 1.53, -2.66, 0.0], ["C", 0.0, -1.77, 2.51], ["C", -1.54, -2.66, 0.0]], "+1": [["Si", -0.27, 0.16, -1.82], ["Si", -0.27, -1.67, 0.77], ["Si", 1.31, 1.08, 0.77], ["Si", -2.13, 1.24, 0.91], ["C", 1.24, -2.5, 0.14], ["C", 2.79, 0.18, 0.14], ["C", -0.3, -1.6, -2.37], ["C", 1.24, 1.07, -2.38], ["C", -1.84, -2.44, 0.14], ["C", 1.2, 2.81, 0.14], ["C", -0.32, -1.56, 2.63], ["C", 1.2, 1.06, 2.63], ["C", -1.83, 1.06, -2.32], ["Si", 1.24, -2.49, -1.75], ["Si", 2.78, 0.18, -1.75], ["Si", 2.78, -1.6, 0.78]], "0": [["Si", -0.42, 0.28, -1.7], ["Si", -0.44, -1.53, 0.89], ["Si", 1.07, 1.21, 0.9], ["C", 1.09, -2.38, 0.29], ["C", 2.61, 0.33, 0.3], ["Si", -2.1, 1.32, 1.03], ["C", -0.48, -1.48, -2.26], ["C", 1.08, 1.22, -2.25], ["Si", 1.07, -2.36, -1.61], ["C", -2.01, -2.31, 0.27], ["Si", 2.61, 0.32, -1.6], ["Si", 2.6, -1.45, 0.92], ["C", -0.49, -1.42, 2.76], ["C", 1.03, 2.97, 0.27], ["C", -1.99, 1.2, -2.18], ["C", 1.03, 1.2, 2.78]]}}}, "notes": {"on all the methods": ["Charges from +2 to 0 were calculated, in a supercell of 96 atoms whose images lie 10.1 Å apart. There, at one mean-value k-point, away from Γ, VASP relaxed 55 defect structures with PBEsol, and then, with r²SCAN, the best at each charge that the defect held. A relaxation stops, often at its first step in the second functional, once it is predicted to gain under 4 meV more in the first or 8 meV in the second (16 after its first step), and that gain is counted. One that runs out of steps may have up to 50 meV left. The size correction (after Kumagai and Oba) uses a static permittivity of 9.8 to 10.4 by axis. Of the structures in PBEsol, 28 began from random distortions on the reported site, at charges of +2, +1 and 0. Where PBEsol left other forms near the best there, the lowest few were relaxed in r²SCAN too. Last, three in PBEsol began from the best structure of a nearby charge. That stage found no clearly lower state that is counted. Each of two sites of C had its own search through the charges. The numbers here are for the site C2, on which the defect costs least in r²SCAN, to within 0.05 eV, at a charge of 0.", "No run was made at a negative charge, since the search stops where PBEsol shows no level of the defect's own for more electrons, so such a state isn't ruled out.", "The levels on the other site are only for information, and are from r²SCAN's energies in the first supercell, counted from HSE06's valence-band top. On C1 it costs 0.10 eV more in mid-gap, and has (+2/+1) at 2.15 eV; (+1/0) at 2.48 eV.", "Only the nearest neighbours are listed, so longer bonds may be left out.", "An element's sites are numbered in the order in which the structure lists them.", "Every value leaves out spin–orbit coupling, which in r²SCAN hardly changes the host's gap.", "The host was relaxed with its symmetry kept. On a coarser k-mesh that both codes took, VASP's gap with the supercell's PAW files differs from our DFT code's in HSE06 by +0.004 eV (+0.1%), and in DD-RSH-CAM by +0.027 eV (+0.8%).", "DD-RSH-CAM's share of exact exchange comes from the electronic permittivity in r²SCAN, and wasn't made self-consistent. Fitted to the screening in the random-phase approximation on r²SCAN's bands, its inverse range is 1.45 Å⁻¹.", "The search can still miss a lower structure. In 91 settled defects of a random sample, twelve further random starting structures at each charge that they held lowered the least energy at some Fermi level by over 0.1 eV in 11, in r²SCAN's first supercell. The median of those falls was 0.4 eV (17% of the gap), and the largest 1.9 eV. Counting unstable charges too, 27 of 424 states fell by over 0.1 eV. This record's values include no such further random structures.", "To scale any error here, 0.1 eV is 3.2% of this crystal's gap in HSE06. The tests and other runs of ours that the methods' notes cite mostly used earlier builds of the programs."], "on r²SCAN": ["Aligned by the mean electrostatic potential, HSE06's valence-band top lies 0.48 eV below r²SCAN's, and its conduction-band bottom 0.05 eV above r²SCAN's, whose gap is 2.61 eV with the supercell's settings. Unless it is said below, a deep level stays put while those edges move, so its depth changes by that edge's shift.", "With r²SCAN, VASP also relaxed the states that are stable or nearly so in a larger supercell, of 184 atoms whose images lie 13.0 Å apart, and corrected them likewise. That changed their energies by −0.04 eV at +2, 0.00 eV at +1 and +0.01 eV at 0. The results include those changes, while the structures and the relaxation that follows a capture are the first cell's. Any other charge takes the change of the nearest one that was repeated. Counting from the valence-band top, the first cell alone gave (+2/+1) at 2.12 eV; (+1/0) at 2.63 eV.", "At a charge of +2, it has 4 Si at 1.99 to 2.02 Å, where C had 4 Si at 1.89 Å. At a charge of +1, with one unpaired electron and 52% of the atoms' spin on one Si, it has 3 Si at 1.86 Å, where C had 4 Si at 1.89 Å (of which 1 Si is now 2.62 Å away), and lies 0.4 Å off the site. At a charge of 0, it has 3 Si at 1.77 to 1.85 Å, where C had 4 Si at 1.89 Å (of which 1 Si is now 2.69 Å away), and lies 0.7 Å off the site.", "At a charge of +1 the defect can capture a hole from the valence-band top, which frees 2.16 eV. The atoms then move, by 2.2 amu^½ Å in mass-weighted distance, and give 0.52 eV to phonons, so the emission peaks at 1.64 eV. Of that relaxation, 0.08 eV is the correction for the cell's size, mostly for the ions' polarisation beyond it. The motion and its forces are only those within the cell. By the forces that set off that motion, the phonons' mean energy is 67 meV, and so the Huang–Rhys factor is 7.8. That makes the band 0.44 eV wide at half its height in the cold, and 0.47 eV at 300 K. The two states' parabolas cross 1.3 eV up, which is the classical barrier to capture without light. Any error in HSE06's gap passes into these energies. Stiff modes rule the phonons' mean energy, so the Huang–Rhys factor is a lower bound. In our tests of an earlier version of this method in GaN, emission peaks were 0.15 to 0.9 eV too low, or 4 to 26% of its gap.", "O₂ is taken as no richer than at 1000 K and 1 bar, and all else is at 0 K. With the Fermi level less than 0.26 eV above the valence-band top its energy is below zero, so it would form until it had pushed the Fermi level back.", "HSE06 often makes so wide a gap too narrow, by a few tenths of an eV or, in the widest, by over 2 eV, so levels may lie further from one edge or both than is given, and one just inside the true gap may be missed. The edges' error also passes into the formation energies of charged states, and of those with a shallow or localised carrier.", "The chemical potentials rest on energies at 0 K in r²SCAN, by our DFT code, of the elements, the host and any competing phases, each relaxed within its symmetry and searched for lower magnetic states in small cells. Those phases were picked from lists of known and predicted crystals by earlier calculations and learned potentials' estimates, so one may have been missed. Unmeasured cells that seem to be only the host with a little of the guest weren't counted."], "on HSE06": ["Our DFT code then relaxed the perfect cell and three of the defect's structures in HSE06, on the same lattice. The perfect cell's atoms hardly moved. The valence-band top and the gap of 3.14 eV are HSE06's by our DFT code for the crystal's own cell, whose atoms were relaxed likewise, but on a k-mesh and with its symmetry kept. That hardly changed the gap.", "At each structure's end our DFT code searched for a lower electronic state, with the net spin free. The atoms were held in that search, so it can miss a state that is lower only once they have moved. For the states that count it found none more than 0.03 eV lower.", "With r²SCAN, VASP also relaxed the states that are stable or nearly so in a larger supercell, of 184 atoms whose images lie 13.0 Å apart, and corrected them likewise. That changed their energies by −0.04 eV at +2, 0.00 eV at +1 and +0.01 eV at 0. HSE06 wasn't run in that cell, and its energies at those charges are given the same changes. Any other charge takes the change of the nearest one that was repeated.", "As the Fermi level rises through the gap, the defect's charge goes from +2 to +1, then 0. (+2/+1) lies 2.13 eV above the valence-band top and 1.01 eV below the conduction-band bottom. (+1/0) lies 2.50 eV above the valence-band top and 0.64 eV below the conduction-band bottom. No negative state was found to be stable in the gap.", "Counting from the valence-band top, the study from r²SCAN's energies, in the same gap, has (+2/+1) at 2.16 eV; (+1/0) at 2.64 eV.", "At a charge of +2, it has 4 Si at 1.99 to 2.02 Å, where C had 4 Si at 1.89 Å. At a charge of +1, with one unpaired electron and 33% of the atoms' spin on one Si, it has 3 Si at 1.85 Å, where C had 4 Si at 1.89 Å (of which 1 Si is now 2.59 Å away), and lies 0.4 Å off the site. At a charge of 0, it has 3 Si at 1.75 to 1.84 Å, where C had 4 Si at 1.89 Å (of which 1 Si is now 2.70 Å away), and lies 0.7 Å off the site.", "The defect's own relaxation in HSE06 gained 0.00 eV at +2, 0.01 eV at +1 and 0.02 eV at 0.", "At a charge of +1 the defect can capture a hole from the valence-band top, which frees 2.13 eV. The atoms then move, by 2.1 amu^½ Å in mass-weighted distance, and give 0.53 eV to phonons, so the emission peaks at 1.60 eV. Of that relaxation, 0.09 eV is the correction for the cell's size, mostly for the ions' polarisation beyond it. The motion and its forces are only those within the cell. By the forces that set off that motion, the phonons' mean energy is 69 meV, and so the Huang–Rhys factor is 7.6. That makes the band 0.45 eV wide at half its height in the cold, and 0.48 eV at 300 K. The two states' parabolas cross 1.2 eV up, which is the classical barrier to capture without light. Any error in HSE06's gap passes into these energies. Stiff modes rule the phonons' mean energy, so the Huang–Rhys factor is a lower bound. This hybrid's light, as it's calculated here, wasn't checked against measurement.", "HSE06 often makes so wide a gap too narrow, by a few tenths of an eV or, in the widest, by over 2 eV, so levels may lie further from one edge or both than is given, and one just inside the true gap may be missed."], "on DD-RSH-CAM": ["Our DFT code then relaxed the perfect cell and three of the defect's structures in DD-RSH-CAM, on the same lattice. The perfect cell's atoms hardly moved. The valence-band top and the gap of 3.34 eV are DD-RSH-CAM's by our DFT code for the crystal's own cell, whose atoms were relaxed likewise, but on a k-mesh and with its symmetry kept. That hardly changed the gap. DD-RSH-CAM's share of exact exchange falls from 100% at short range to 15% at long range, which is the inverse of the crystal's electronic permittivity, and is half way between at 0.3 Å.", "At each structure's end our DFT code searched for a lower electronic state, with the net spin free. The atoms were held in that search, so it can miss a state that is lower only once they have moved. For the states that count it found none more than 0.03 eV lower.", "With r²SCAN, VASP also relaxed the states that are stable or nearly so in a larger supercell, of 184 atoms whose images lie 13.0 Å apart, and corrected them likewise. That changed their energies by −0.04 eV at +2, 0.00 eV at +1 and +0.01 eV at 0. DD-RSH-CAM wasn't run in that cell, and its energies at those charges are given the same changes. Any other charge takes the change of the nearest one that was repeated.", "No negative state was found to be stable in the gap.", "Counting from the valence-band top, the study from r²SCAN's energies, in HSE06's gap of 3.1 eV, has (+2/+1) at 2.16 eV; (+1/0) at 2.64 eV. That puts (+2/+1) 0.98 eV and (+1/0) 0.50 eV below HSE06's conduction-band bottom.", "At a charge of +2, it has 4 Si at 1.98 to 2.01 Å, where C had 4 Si at 1.89 Å. At a charge of +1, with one unpaired electron and 32% of the atoms' spin on one Si, it has 3 Si at 1.84 Å, where C had 4 Si at 1.89 Å (of which 1 Si is now 2.59 Å away), and lies 0.4 Å off the site. At a charge of 0, it has 3 Si at 1.75 to 1.83 Å, where C had 4 Si at 1.89 Å (of which 1 Si is now 2.69 Å away), and lies 0.7 Å off the site.", "The defect's own relaxation in DD-RSH-CAM gained 0.01 eV at +2, 0.02 eV at +1 and 0.03 eV at 0.", "Of that relaxation, 0.09 eV is the correction for the cell's size, mostly for the ions' polarisation beyond it. The motion and its forces are only those within the cell. By the forces that set off that motion, the phonons' mean energy is 72 meV, and so the Huang–Rhys factor is 6.6. That makes the band 0.44 eV wide at half its height in the cold, and 0.46 eV at 300 K. The two states' parabolas cross 1.5 eV up, which is the classical barrier to capture without light. Any error in DD-RSH-CAM's gap passes into these energies. Stiff modes rule the phonons' mean energy, so the Huang–Rhys factor is a lower bound. This hybrid's light, as it's calculated here, wasn't checked against measurement."]}, "run_times": ["HSE06 single point, with a search for lower states, in our DFT code, 2 runs (96 atoms): 13 to 16 s each on one H200.", "HSE06 relaxation, with a search for lower states, in our DFT code, 4 runs (96 atoms): 12 to 25 s each on one H200.", "HSE06 band edges of the host in our DFT code, 2 runs (8 atoms): 10 to 11 s each on 16 vCPUs (AMD EPYC).", "HSE06 relaxation of the host's own cell in our DFT code (8 atoms): 11 s on 8 vCPUs (AMD EPYC).", "DD-RSH-CAM single point, with a search for lower states, in our DFT code, 2 runs (96 atoms): 10 to 26 s each on one H200.", "DD-RSH-CAM relaxation, with a search for lower states, in our DFT code, 4 runs (96 atoms): 18 to 27 s each on one H200.", "DD-RSH-CAM band edges of the host in our DFT code, 2 runs (8 atoms): 13 to 14 s each on 16 vCPUs (AMD EPYC).", "DD-RSH-CAM relaxation of the host's own cell in our DFT code (8 atoms): 19 s on 8 vCPUs (AMD EPYC).", "HSE06 single point of a reference in our DFT code, 2 runs (2 to 4 atoms): 10 to 24 s each on 8 vCPUs (AMD EPYC).", "r²SCAN single point, with a search for lower states, in our DFT code, 4 runs (96 atoms): 58 to 80 s each on 8 vCPUs (AMD EPYC, Intel Xeon).", "r²SCAN single point of a reference in our DFT code, 2 runs (2 to 4 atoms): 4 to 9 s each on 8 vCPUs (AMD EPYC).", "G₀W₀ of the host in our DFT code (8 atoms): 13 s on 16 vCPUs (Intel Xeon).", "G₀W₀ of a doped supercell in our DFT code, 2 runs (96 atoms): 79 to 80 s each on 16 vCPUs (AMD EPYC)."]}